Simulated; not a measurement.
{"formula": "SrCu2(BO3)2", "space_group": "I-42m", "property": "magnetic ground state among collinear orders", "method": {"name": "r²SCAN", "program": "dft", "known_error": "On insulators without a U in our tests, it told rightly whether a magnet has a net moment or is an antiferromagnet in 124 of 135, missed measured ordered moments by 0.4 μB on average, and gave an order to 9 of 22 that really have none. Its competing phases and elements may have used one too. Put on one zero, their energies agreed within 0.13 meV per atom in nine of ten, but about one magnetic run in fifty ended in another state."}, "notes": ["The moments are spins alone, and a site's is that within a sphere whose radius is about 0.4 of its atom's shortest bond.", "A label such as O2 counts that element's sites, in the structure's order."], "caution": "Some of these results are doubtful; see the notes after them.", "values": {"magnetic_order": "antiferromagnetic", "kind_of_order_is_decided_in_this_method": true, "net_moment_μB_per_formula_unit": 0.0, "site_moments_μB": {"Cu": [0.65, -0.65], "O2": [0.08, -0.08]}, "list_of_orders": [{"order": "the ground state's order (spins opposed in all of the Cu–Cu pairs at 2.90 Å, half at 3.91 Å and half at 4.81 Å)", "energy_meV_per_magnetic_atom": -17.1}, {"order": "spins opposed in all of the Cu–Cu pairs at 2.90 Å, half at 3.91 Å and none at 4.81 Å", "energy_meV_per_magnetic_atom": -17.0}, {"order": "spins opposed in all of the Cu–Cu pairs at 2.90 Å, half at 3.91 Å and all at 4.81 Å", "energy_meV_per_magnetic_atom": -17.0}, {"order": "spins opposed in none of the Cu–Cu pairs at 2.90 Å, all at 3.91 Å and none at 4.81 Å", "energy_meV_per_magnetic_atom": -15.7}, {"order": "parallel spins", "energy_meV_per_magnetic_atom": 0}]}, "structure": {"cell": {"a": 8.999, "c": 6.68}, "sites": [["Sr", "4c", 0, 0.5, 0], ["Cu", "8i", 0.1148, 0.1148, 0.2232], ["B", "8i", 0.2042, 0.2042, 0.7582], ["O", "8i", 0.0982, 0.0982, 0.7872], ["O", "16j", 0.1462, 0.328, 0.2447]], "relaxed_in": "r²SCAN", "starting_structure": "a calculated one from the Materials Project"}, "measured": ["Measurements find no magnetic order, at low temperatures, by magnetic susceptibility, on a single crystal (with spin-singlet dimers and a spin gap; Kudo et al., arXiv:cond-mat/0409178, 2004)."], "ground_state": {"method": "r²SCAN", "program": "dft", "energy_above_hull_meV_per_atom": 35}, "notes_on_the_results": {"notes": ["By their coarse meshes of k-points, the list's energies can be several meV off.", "The crystal's relaxation began in space group I4cm with 22 atoms in the primitive cell, and didn't keep that symmetry.", "Spins are opposed in all of the Cu–Cu pairs at 2.92 Å and in half at 3.63 Å.", "This is the lowest state found from nine collinear starts. The list's distances and energies, per Cu, are from rougher runs with fewer k-points, on the structure relaxed from parallel spins. With the two compared states relaxed and with the full k-points, this state lies 19.9 meV per Cu below parallel spins. The list leaves out further states, from −15.4 up.", "By our own fit to the orders' energies, the couplings compete. So a non-collinear order, which this search leaves out, may be lower.", "Without a U, the gap in r²SCAN of a compound with moments on an open d shell can be several times too narrow."]}}